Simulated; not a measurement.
{"formula": "Cu5FeCl12", "space_group": "P-1", "property": "magnetic ground state among collinear orders", "method": {"name": "r²SCAN+U+rVV10 (U = 3 eV on Cu and 2.5 eV on Fe)", "program": "dft", "known_error": "On oxides and halides with a U in our tests, it told rightly whether a magnet has a net moment or is an antiferromagnet in 158 of 184, missed measured ordered moments by 0.3 μB on average, and gave an order to 10 of 11 that really have none. Its competing phases and elements may have used any of our builds. Put on one zero, their energies agreed within 0.13 meV per atom in nine of ten, but about one magnetic run in fifty ended in another state."}, "notes": ["The moments are spins alone, and a site's is that within a sphere whose radius is about 0.4 of its atom's shortest bond.", "A label such as Cu1 counts that element's sites, in the structure's order.", "The crystal's structure is within 0.1 Å of space group C2/m.", "In our tests on five chlorides and bromides, the gap in r²SCAN with a U was up to 1.5 eV too narrow.", "Where Cu is beyond divalent, the gap and the moments can be false: r²SCAN with a U gave both to LaCuO₃, whose films are paramagnetic metals (Wang et al., arXiv:2504.07369, 2025).", "With a U, an order of the d orbitals can distort a crystal far more than it really does."], "caution": "Some of these results are doubtful; see the notes after them.", "structure": {"cell": {"a": 5.976, "b": 6.009, "c": 11.789, "alpha": 97.34, "beta": 96.88, "gamma": 113.25}, "sites": [["Cu", "1a", 0, 0, 0], ["Cu", "2i", 0.1727, 0.8353, 0.5007], ["Cu", "2i", 0.3328, 0.667, 0], ["Fe", "1h", 0.5, 0.5, 0.5], ["Cl", "2i", 0.0013, 0.335, 0.118], ["Cl", "2i", 0.1023, 0.1029, 0.3906], ["Cl", "2i", 0.245, 0.5924, 0.6225], ["Cl", "2i", 0.3332, 0.3329, 0.8812], ["Cl", "2i", 0.3344, 0.0016, 0.1178], ["Cl", "2i", 0.4096, 0.7597, 0.3767]], "relaxed_in": "r²SCAN+U+rVV10 (U = 3 eV on Cu and 2.5 eV on Fe)", "starting_structure": "a calculated one from the Alexandria database"}, "values": {"magnetic_order": "antiferromagnetic", "kind_of_order_is_decided_in_this_method": true, "net_moment_μB_per_formula_unit": 0.0, "site_moments_μB": {"Cu1": [0.58, -0.58], "Cu3": [0.59, -0.59], "Cu2": [0.59, -0.59], "Fe": [3.58, -3.58], "Cl3": [0.12, -0.12], "Cl6": [0.11, -0.11], "Cl1": [0.16, -0.16], "Cl5": [0.16, -0.16]}, "list_of_orders": [{"order": "the ground state's order (spins opposed in none of the Cu–Fe pairs at 3.33 Å, 1/3 of the Cu–Cu pairs at 3.34 Å, all at 3.37 Å and none of the Cu–Fe pairs at 6.07 Å)", "energy_meV_per_magnetic_atom": -2.8}, {"order": "spins opposed in none of the Cu–Fe pairs at 3.33 Å, 1/3 of the Cu–Cu pairs at 3.34 Å, all at 3.37 Å and half of the Cu–Fe pairs at 6.07 Å", "energy_meV_per_magnetic_atom": -2.6}, {"order": "spins opposed in none of the Cu–Fe pairs at 3.33 Å, none of the Cu–Cu pairs at 3.34 Å, none at 3.37 Å and half of the Cu–Fe pairs at 6.07 Å", "energy_meV_per_magnetic_atom": -0.6}, {"order": "parallel spins", "energy_meV_per_magnetic_atom": 0}, {"order": "spins opposed in all of the Cu–Fe pairs at 3.33 Å, 2/3 of the Cu–Cu pairs at 3.34 Å, none at 3.37 Å and none of the Cu–Fe pairs at 6.07 Å", "energy_meV_per_magnetic_atom": 2.2}, {"order": "Cu opposed to Fe (spins opposed in all of the Cu–Fe pairs at 3.33 Å, none of the Cu–Cu pairs at 3.34 Å, none at 3.37 Å and all of the Cu–Fe pairs at 6.07 Å)", "energy_meV_per_magnetic_atom": 3.7}]}, "ground_state": {"method": "r²SCAN+U+rVV10", "program": "dft", "energy_above_hull_meV_per_atom": 10}, "notes_on_the_results": {"notes": ["By their coarse meshes of k-points, the list's energies can be several meV off.", "The crystal's relaxation began in space group C2/m with 18 atoms in the primitive cell, and didn't keep that symmetry.", "Spins are parallel out to 3.32 Å, and opposed in all of the Cu3–Cu3 pairs at 3.35 Å and in all of the Cu2–Cu2 pairs at 3.38 Å. The spins form (1 0 −1) layers 1.8 Å apart, three up and three down.", "This is the lowest state found from 17 collinear starts. The list's distances and energies, per Cu or Fe atom, are from rougher runs with fewer k-points, on the structure relaxed from parallel spins. With the two compared states relaxed and with the full k-points, this state lies 3.6 meV per Cu or Fe atom below parallel spins. The list leaves out further states, from +2.4 up.", "The electrons with a U may settle in several states, and this is the lowest that a search found in this cell. The orbitals with a U have less symmetry than the starting structure, and the atoms were free to follow."]}}